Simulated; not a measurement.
{"formula": "Lu11Y5O24", "space_group": "C2", "property": "relaxed structure and formation energy", "method": {"name": "r²SCAN", "program": "dft", "known_error": "On oxides and halides in our tests, it missed measured formation enthalpies by 0.07 eV per atom and volumes by 1% on average. Its competing phases and elements may have used any of our builds. Put on one zero, their energies agreed within 0.13 meV per atom in nine of ten, but about one magnetic run in fifty ended in another state."}, "notes": ["A learned potential took the relaxation's first steps, and DFT finished it. No distortion of lower symmetry was looked for, except any that an order of spins or orbitals brings, so the crystal may be unstable against one.", "The hull is built from a list of measured and predicted phases of these elements, in the same method. Most of those were relaxed by a learned potential and then loosely by DFT, which in a few left the potential's cell as it was.", "In our tests the cohesive energies of 22 transition metals missed by 0.4 eV per atom on average, and a compound carries its elements' errors in proportion.", "A label such as Lu1 counts that element's sites, in the structure's order.", "The formation energy is relative to hcp Lu (ferromagnetic in r²SCAN, unlike the real metal; the moments lower that metal by about 25 meV per Lu atom), hcp Y (ferromagnetic in r²SCAN, unlike the real metal; the moments lower that metal by about 40 meV per Y atom) and O₂ molecules.", "The gap in r²SCAN is typically 20 to 30% too narrow, by our tests."], "structure": {"cell": {"a": 14.745, "b": 10.435, "c": 10.433, "beta": 134.96}, "sites": [["Lu", "2a", 0, 0, 0], ["Lu", "2a", 0, 0.5003, 0], ["Lu", "2b", 0, 0.4363, 0.5], ["Lu", "4c", 0.0318, 0.219, 0.7824], ["Lu", "4c", 0.0324, 0.7177, 0.2821], ["Lu", "4c", 0.2493, 0.4687, 0.0307], ["Lu", "4c", 0.2495, 0.4681, 0.5318], ["Y", "2b", 0, 0.9371, 0.5], ["Y", "4c", 0.2494, 0.2176, 0.2493], ["Y", "4c", 0.2491, 0.7194, 0.2482], ["O", "4c", 0.1065, 0.3486, 0.0071], ["O", "4c", 0.1066, 0.5877, 0.5071], ["O", "4c", 0.1064, 0.8488, 0.2059], ["O", "4c", 0.1088, 0.0901, 0.7104], ["O", "4c", 0.1187, 0.6183, 0.9756], ["O", "4c", 0.1195, 0.1182, 0.2631], ["O", "4c", 0.1196, 0.3175, 0.4768], ["O", "4c", 0.1208, 0.8172, 0.766], ["O", "4c", 0.1502, 0.0747, 0.0201], ["O", "4c", 0.15, 0.3626, 0.7804], ["O", "4c", 0.151, 0.5749, 0.2811], ["O", "4c", 0.1527, 0.8593, 0.5208]], "relaxed_in": "r²SCAN", "before_relaxation": {"source": "a guess, made by putting other elements into another crystal's structure, and relaxing or resizing it with learned potentials", "space_group": "C2", "cell": {"a": 14.748, "b": 10.434, "c": 10.434, "beta": 134.97}, "sites": [["Lu", "2a", 0, 0, 0], ["Lu", "2a", 0, 0.5003, 0], ["Lu", "2b", 0, 0.4367, 0.5], ["Lu", "4c", 0.0315, 0.2193, 0.7821], ["Lu", "4c", 0.0324, 0.718, 0.2819], ["Lu", "4c", 0.2492, 0.4689, 0.0305], ["Lu", "4c", 0.2497, 0.4683, 0.5319], ["Y", "2b", 0, 0.9371, 0.5], ["Y", "4c", 0.2494, 0.2175, 0.249], ["Y", "4c", 0.2494, 0.7193, 0.2486], ["O", "4c", 0.1064, 0.349, 0.0068], ["O", "4c", 0.1065, 0.5876, 0.5069], ["O", "4c", 0.1064, 0.8493, 0.2059], ["O", "4c", 0.1084, 0.0901, 0.71], ["O", "4c", 0.1183, 0.6184, 0.9752], ["O", "4c", 0.1193, 0.1186, 0.2629], ["O", "4c", 0.1193, 0.3178, 0.4764], ["O", "4c", 0.1204, 0.8176, 0.7658], ["O", "4c", 0.15, 0.0746, 0.0195], ["O", "4c", 0.1501, 0.3629, 0.7808], ["O", "4c", 0.1509, 0.5748, 0.2815], ["O", "4c", 0.1528, 0.8595, 0.5206]]}}, "values": {"formation_energy_eV_per_atom": -3.862, "energy_above_hull_meV_per_atom": 2, "cohesive_energy_eV_per_atom": 7.27, "band_gap_eV": 4.34, "gap_is_direct": true, "least_direct_gap_eV": 4.34, "density_g_per_cm3": 8.05, "volume_Å3_per_atom": 14.2, "magnetic_order": "none", "dimensions_of_bonding": 3, "is_polar": true, "nearest_neighbours_Å": {"Lu–O": 2.19, "Y–O": 2.23}, "neighbours": {"Lu1, Lu2, Lu3, Lu4, Lu5, Lu6 and Lu7": "6 O at 2.19 to 2.31 Å", "Y1, Y2 and Y3": "6 O at 2.23 to 2.34 Å", "O1, O2, O3, O5, O6, O7, O9, O10 and O11": "3 Lu at 2.19 to 2.31 Å and 1 Y at 2.27 to 2.28 Å", "O4 and O12": "2 Lu at 2.19 to 2.30 Å and 2 Y at 2.23 to 2.27 Å", "O8": "2 Lu at 2.20 and 2.22 Å and 2 Y at 2.28 and 2.34 Å"}, "shortest_distances_of_other_pairs_Å": {"Lu–Y": 3.45, "Lu–Lu": 3.47, "Y–Y": 3.48}, "lowest_mixture_of_other_formulas": [{"formula": "Lu2O3", "space_group": "Ia-3", "share_of_atoms": 0.688, "formation_energy_eV_per_atom": -3.86, "structure_is_from": "the Materials Project"}, {"formula": "Y2O3", "space_group": "Ia-3", "share_of_atoms": 0.312, "formation_energy_eV_per_atom": -3.871, "structure_is_from": "the Materials Project"}], "energy_above_that_mixture_meV_per_atom": 2}, "notes_on_the_results": {"notes": ["Through its 6 O, each Lu shares edges with 3 to 4 Lu and 2 to 3 Y, and corners with 3 to 4 Lu (Lu–O–Lu 126 to 127°) and 2 to 3 Y. Through its 6 O, Y1 shares edges with 4 Lu and 2 Y, and corners with 4 Lu and 2 Y (Y–O–Y 123°). Through its 6 O, Y2 shares edges with 5 Lu and 1 Y, and corners with 6 Lu. Through its 6 O, Y3 shares edges with 6 Lu, and corners with 5 Lu and 1 Y (Y–O–Y 123°).", "Another structure of this formula, one built by analogy with a form of Dy₁₁Y₅O₂₄, in space group P1, lies 1 meV per atom above the crystal, which counts as a tie, and has nearly the same volume.", "The relaxed crystal is itself among the listed phases, one built by analogy with a form of Tm₁₁Y₅O₂₄.", "No moments survive from a start with parallel spins.", "The band gap is direct, at Γ."]}, "run_times": {"relaxation_and_ground_state": ["The learned potential PET-MAD, first guess at the structure, which DFT may not use (40 atoms): 9 s on 4 vCPUs (Intel Xeon).", "r²SCAN single point, 2 runs (40 atoms): 32 s (24 k-points, spin-polarised) and 38 s (4×4×4 k-mesh) on 16 vCPUs (AMD EPYC).", "r²SCAN relaxation (40 atoms, 24 k-points, 4 steps): 23 s on 16 vCPUs (AMD EPYC).", "r²SCAN single point with band energies, 2 runs (40 atoms, 24 k-points): 21 s (bands at 5 k-points) and 62 s (bands at 68 k-points) on 16 vCPUs (AMD EPYC).", "Together these used 48 vCPU-minutes."]}}